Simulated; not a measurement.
{"formula": "BaZnSnS4", "space_group": "Fdd2", "property": "refractive index and optical absorption", "method": {"name": "r²SCAN+rVV10 by independent particles, moved to HSE06's gap, without excitons, local fields, phonons or spin–orbit coupling", "program": "dft", "known_error": "In our tests on 54 crystals with direct gaps over 1.2 eV, it missed the refractive index measured below the gap by 3% on average, while Abbe numbers were about a quarter too high, and absorption near the edge was often only half the measured."}, "notes": ["The onsets share the error of HSE06's gap. In our tests on 150 semiconductors to which it gave 1 to 4 eV, HSE06 missed the measured gap by 0.3 eV on average, and was up to about 1 eV too narrow in ionic ones.", "The remaining notes are on the crystal's structure and ground state.", "The gap in r²SCAN+rVV10 is typically 20 to 30% too narrow, by our tests."], "structure": {"cell": {"a": 21.391, "b": 21.868, "c": 12.689}, "sites": [["Ba", "8a", 0, 0, 0.0034], ["Ba", "8a", 0, 0, 0.5], ["Ba", "16b", 0.001, 0.2482, 0.0019], ["Zn", "16b", 0.0723, 0.1253, 0.2143], ["Zn", "16b", 0.1115, 0.1246, 0.7501], ["Sn", "16b", 0.0701, 0.375, 0.2917], ["Sn", "16b", 0.1132, 0.3757, 0.752], ["S", "16b", 0.0277, 0.3759, 0.6327], ["S", "16b", 0.0327, 0.124, 0.8718], ["S", "16b", 0.0457, 0.1261, 0.3886], ["S", "16b", 0.0482, 0.3742, 0.1083], ["S", "16b", 0.1248, 0.4573, 0.3776], ["S", "16b", 0.1263, 0.4569, 0.8791], ["S", "16b", 0.125, 0.0431, 0.1294], ["S", "16b", 0.1245, 0.0432, 0.6266]], "relaxed_in": "r²SCAN+rVV10", "starting_structure": "a measured one from the Crystallography Open Database"}, "values": {"refractive_index_at_long_wavelengths": 2.24, "electronic_permittivity": 5.02, "refractive_index_at_589_nm": 2.35, "refractive_index_at_589_nm_by_polarisation": {"along a": 2.34, "along b": 2.26, "along c": 2.43}, "birefringence_at_long_wavelengths": 0.142, "birefringence_at_589_nm": 0.171, "abbe_number": 16, "onset_of_direct_absorption_at_1_per_μm_eV": 3.47, "onset_above_band_gap_eV": 0.05, "onset_of_direct_absorption_at_10_per_μm_eV": 3.81, "direct_absorption_at_589_nm_per_μm": 0, "efficiency_of_an_ideal_solar_cell_0.5_μm_thick_by_direct_absorption_percent": 1.4}, "ground_state": {"method": "r²SCAN+rVV10", "program": "dft", "energy_above_hull_meV_per_atom": 10, "magnetic_order": "none"}, "notes_on_the_results": {"notes": ["Every transition is moved up by 0.67 eV, which makes the least direct gap 3.42 eV, as in HSE06. That is also its band gap.", "The transition across r²SCAN+rVV10's least direct gap, at Γ, is allowed: its Kane energy 2|p|²/m is 1.53 eV, as a mean over polarisations (0.00 along a, 4.6 along b and 0.00 along c). Another strong transition lies only 0.08 eV higher, and isn't counted.", "Some polarisation reaches 1 per μm at 3.42 eV, and at 3.51 eV all of them do, a spread of 0.08 eV. By axis, it is first reached at 3.51 eV along a, 3.42 eV along b and 3.48 eV along c.", "Up to 10 eV, the mean ε₂, smoothed, has peaks of 3.3 at 4.1 eV, 3.5 at 4.7 eV and 8.8 at 6.2 eV."]}, "run_times": {"this_property": ["HSE06 single point with band energies (56 atoms, 4 k-points, bands at 3 k-points): 2.0 min on 32 vCPUs (AMD EPYC).", "r²SCAN+rVV10 single point with independent-particle optics, 2 runs (56 atoms, 16 k-points): 2.2 min (1 k-point for the optics, 154 empty bands) and 46 min (305 empty bands) on 16 vCPUs (AMD EPYC).", "Together these used 14 vCPU-hours."]}}